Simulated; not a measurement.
{"formula": "Cu5MgO8", "space_group": "F-43m", "property": "effective masses", "method": {"name": "r²SCAN without spin–orbit coupling or phonons, as the bare bands' conductivity masses, averaged over each edge's carriers at 300 K", "program": "The DFT code and BoltzTraP2 26.3.1", "known_error": "We have no test on magnets, whose masses depend strongly on the functional."}, "notes": ["The distance to the next band is the least at one k-point, among the states within 0.1 eV of the edge.", "The masses are averaged over magnetic domains.", "The moments are held in their order, which a real crystal may have lost at 300 K. Another order, even of nearly the same energy, can halve or double a heavy mass.", "The remaining notes are on the crystal's structure and ground state.", "r²SCAN can choose the wrong magnetic order, or give one to a crystal that really has none."], "caution": "Some of these results are doubtful; see the notes after them.", "values": {"electron_mass_mₑ": 2.2, "electron_density_of_states_mass_mₑ": 2.4, "effective_density_of_conduction_states_at_300_K_per_cm3": 9.5e+19, "distance_to_the_next_conduction_band_of_its_spin_eV": 0.52, "hole_mass_mₑ": 2.7, "hole_density_of_states_mass_mₑ": 8.4, "effective_density_of_valence_states_at_300_K_per_cm3": 6.1e+20, "distance_to_the_next_valence_band_of_its_spin_eV": 0.05}, "structure": {"cell": {"a": 8.257}, "sites": [["Cu", "4a", 0, 0, 0], ["Cu", "16e", 0.6241, 0.6241, 0.6241], ["Mg", "4c", 0.25, 0.25, 0.25], ["O", "16e", 0.3863, 0.3863, 0.3863], ["O", "16e", 0.8651, 0.8651, 0.8651]], "relaxed_in": "r²SCAN", "starting_structure": "a calculated one from the Alexandria database"}, "ground_state": {"method": "r²SCAN", "program": "dft", "energy_above_hull_meV_per_atom": 31, "magnetic_order": "antiferromagnetic"}, "notes_on_the_results": {"notes": ["The gap of these bands, 0.31 eV, is well under HSE06's, 2.16, but HSE06 can overstate the gaps of such compounds, so either may be the nearer.", "The real crystal may be a metal, without these band edges.", "The magnetic cell is twice as large as the crystal's primitive cell. That folds the bands, so the next band can be the same one, brought from another wavevector.", "The remaining notes are on the crystal's structure and ground state.", "In its magnetic order, a distortion strains the crystal by up to 2.6% and shifts atoms by up to 0.05 Å, which is averaged out in the structure that is given.", "Without a U, the gap in r²SCAN of a compound with moments on an open d shell can be several times too narrow."]}, "run_times": {"this_property": ["r²SCAN single point with band energies, 7 runs (28 atoms, 150 k-points, spin-polarised): from 38 s (bands at 30 k-points) to 1.9 min (bands at 160 k-points) on 16 vCPUs (AMD EPYC), summing to 10 min.", "BoltzTraP2, band interpolation and Boltzmann transport (28 atoms, 16 bands, 419 irreducible k-points): 7 s on 4 vCPUs (AMD EPYC).", "Together these used 2.8 vCPU-hours."]}}